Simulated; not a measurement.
{"formula": "SrMgSn2Se4", "space_group": "P2/m", "property": "phonon spectrum", "method": {"name": "harmonic phonons by finite displacements in r²SCAN+rVV10", "program": "Our DFT code for the forces and phonopy 4.13 for the interpolation, with our own scripts for the force constants and sums", "known_error": "In our tests of r²SCAN, 11 of 136 crystals with a measured structure had an imaginary mode, and in 7 crystals whose lowest mode was at 20i to 73i cm⁻¹, VASP's lay within 9 cm⁻¹ of it."}, "notes": ["The force constants are from frozen waves at 8 distinct wavevectors, on a superlattice that is at least 8 Å across.", "The LO–TO splitting is from Born charges and ε∞ found by perturbation theory in our DFT code with r²SCAN.", "The optical frequencies at Γ are without the shift of the longitudinal modes.", "The zone's boundary is listed only where a wave doubles the cell.", "The dispersion's lines are in the reciprocal axes of the conventional cell, and run from Γ up to the wave that doubles the primitive cell. A point with * is interpolated, which is least sure for the lowest branches, and can make a real mode imaginary. At ζ = 0 the longitudinal modes have their shift for that direction. On a superlattice under 10 Å across, a low mode with * can be off by half or more, as one was in our test of HfVGe.", "A negative frequency is an imaginary one.", "Wavevectors q are in the reciprocal axes of the conventional cell.", "The values leave out spin–orbit coupling."], "caution": "Some of these results are doubtful; see the notes after them.", "values": {"has_imaginary_modes": true, "most_imaginary_frequency_cm-1": -65, "most_imaginary_at": "q = (0, 1/2, 1/2)", "highest_frequency_cm-1": 230, "optical_frequencies_at_gamma_cm-1": [-36, -33, -31, 57, 57, 73, 76, 84, 86, 89, 108, 119, 132, 144, 149, 153, 156, 164, 167, 182, 191], "highest_longitudinal_frequency_at_gamma_cm-1": 229, "frequencies_at_zone_boundary_cm-1": {"q = (0, 1/2, 1/2)": [-65, -37, 43, 64, 65, 74, 78, 80, 94, 99, 100, 106, 107, 112, 120, 123, 124, 125, 133, 168, 171, 179, 179, 182], "q = (1/2, 1/2, 0)": [-64, -50, 40, 56, 65, 71, 85, 86, 92, 94, 102, 106, 109, 109, 114, 120, 128, 137, 149, 158, 161, 175, 184, 185], "q = (0, 0, 1/2)": [-56, -49, 43, 44, 59, 63, 71, 73, 82, 85, 96, 98, 100, 103, 122, 122, 129, 138, 155, 166, 173, 183, 183, 230], "q = (1/2, 0, 0)": [-53, -46, 48, 54, 55, 59, 76, 79, 82, 84, 95, 97, 101, 107, 122, 130, 130, 134, 136, 166, 172, 172, 198, 221], "q = (0, 1/2, 0)": [-49, -23, 50, 54, 65, 69, 70, 74, 81, 84, 86, 96, 104, 112, 118, 144, 144, 148, 150, 155, 156, 165, 169, 179], "q = (1/2, 1/2, 1/2)": [-41, -30, 35, 53, 59, 60, 62, 68, 74, 82, 87, 88, 92, 107, 121, 132, 143, 146, 156, 162, 163, 164, 183, 186], "q = (1/2, 0, 1/2)": [-41, -31, -9, 41, 41, 48, 50, 61, 68, 72, 80, 88, 112, 117, 139, 142, 145, 148, 153, 155, 157, 167, 183, 183]}, "dispersion_cm-1": {"(ζ, 0, 0)": {"ζ = 0": [-33, -33, 0, 0, 0, 56, 57, 73, 76, 83, 86, 88, 106, 109, 119, 132, 144, 149, 155, 156, 167, 180, 184, 223], "ζ = 1/8*": [-35, -32, 14, 16, 24, 57, 58, 72, 74, 85, 85, 89, 105, 111, 120, 131, 140, 145, 157, 158, 162, 183, 184, 223], "ζ = 1/4*": [-40, -40, 29, 31, 46, 57, 66, 71, 76, 83, 89, 92, 105, 115, 123, 128, 134, 139, 149, 162, 164, 181, 191, 222], "ζ = 3/8*": [-50, -45, 42, 44, 57, 64, 68, 78, 79, 81, 93, 94, 107, 111, 124, 128, 130, 135, 139, 165, 168, 176, 196, 221], "ζ = 1/2": [-53, -46, 48, 54, 55, 59, 76, 79, 82, 84, 95, 97, 101, 107, 122, 130, 130, 134, 136, 166, 172, 172, 198, 221]}, "(0, ζ, 0)": {"ζ = 0": [-36, -31, 0, 0, 0, 48, 57, 61, 76, 84, 86, 89, 91, 108, 132, 139, 144, 149, 153, 164, 167, 182, 190, 213], "ζ = 1/8*": [-32, -22, 21, 25, 44, 57, 61, 70, 80, 82, 84, 90, 91, 106, 126, 138, 139, 152, 155, 165, 165, 177, 182, 210], "ζ = 1/4*": [-33, -5, 39, 48, 63, 69, 75, 78, 78, 81, 92, 93, 98, 103, 115, 132, 138, 152, 156, 162, 162, 165, 169, 202], "ζ = 3/8*": [-39, -29, 51, 56, 61, 73, 76, 78, 80, 82, 82, 100, 103, 106, 130, 131, 140, 143, 152, 157, 158, 165, 166, 190], "ζ = 1/2": [-49, -23, 50, 54, 65, 69, 70, 74, 81, 84, 86, 96, 104, 112, 118, 144, 144, 148, 150, 155, 156, 165, 169, 179]}, "(0, 0, ζ)": {"ζ = 0": [-33, -32, 0, 0, 0, 42, 57, 59, 73, 76, 85, 86, 100, 119, 132, 137, 144, 149, 156, 164, 167, 168, 187, 229], "ζ = 1/8*": [-36, -36, 15, 16, 24, 45, 57, 61, 73, 75, 86, 87, 104, 120, 129, 136, 140, 146, 159, 161, 167, 174, 186, 229], "ζ = 1/4*": [-45, -42, 30, 30, 47, 51, 59, 67, 73, 77, 84, 90, 110, 122, 124, 131, 133, 139, 157, 163, 171, 178, 184, 230], "ζ = 3/8*": [-53, -47, 39, 40, 57, 62, 68, 71, 73, 84, 87, 96, 108, 112, 125, 125, 128, 136, 156, 165, 173, 181, 183, 230], "ζ = 1/2": [-56, -49, 43, 44, 59, 63, 71, 73, 82, 85, 96, 98, 100, 103, 122, 122, 129, 138, 155, 166, 173, 183, 183, 230]}}, "density_of_states": {"bin_width_cm-1": 20, "percent_of_modes": [1, 4, 8, 16, 14, 10, 12, 9, 13, 5, 1, 0], "percent_imaginary": 6.8}, "mean_frequency_cm-1": null, "zero_point_energy_meV_per_atom": null, "vibrational_entropy_J_per_K_mol_atoms": null, "isochoric_heat_capacity_J_per_K_mol_atoms": null}, "structure": {"cell": {"a": 7.307, "b": 4.207, "c": 7.332, "beta": 109.23}, "sites": [["Sr", "1a", 0, 0, 0], ["Mg", "1e", 0.5, 0.5, 0], ["Sn", "1f", 0, 0.5, 0.5], ["Sn", "1g", 0.5, 0, 0.5], ["Se", "2m", 0.2714, 0, 0.7658], ["Se", "2n", 0.2652, 0.5, 0.2439]], "relaxed_in": "r²SCAN+rVV10", "starting_structure": "a calculated one from the Alexandria database"}, "ground_state": {"method": "r²SCAN+rVV10", "program": "our DFT code", "energy_above_hull_meV_per_atom": 119, "magnetic_order": "none"}, "notes_on_the_results": {"notes": ["There are imaginary modes at 8 of the 8 wavevectors that were calculated. The lowest calculated mode is 65i cm⁻¹ at q = (0, 1/2, 1/2). It has 69% of its kinetic energy on Se and 31% on Sn. So the crystal would distort at 0 K, unless zero-point motion prevents it. Heat can make such a structure stable, which harmonic phonons can't show.", "The sums over the modes don't count as values, since they need every mode to be real. With every imaginary mode, which is 6.8% of all, taken as a real one of the same size, the sums over the zone give a mean frequency of 105 cm⁻¹, a zero-point energy of 19.6 meV per atom, and at 298 K an entropy of 45.7 and a heat capacity of 24.3 J/(K·mol of atoms).", "The remaining notes are on the crystal's structure and ground state.", "At its size, the gap in r²SCAN+rVV10 is typically 20 to 40% too narrow, by our tests, and can be under half the real one."]}, "run_times": {"this_property": ["Our DFT code, r²SCAN+rVV10 single point, 78 runs: from 12 s (8 atoms, 256 k-points) to 45 s (16 atoms, 128 k-points) on 16 vCPUs, summing to 35 min.", "Our DFT code, r²SCAN DFPT permittivity and Born charges with their ground state (8 atoms, 200 k-points, further k-points of its own for the field's response): 1.7 min on 16 vCPUs (Intel Xeon).", "phonopy, phonon spectrum and thermal properties from given force constants (8 atoms): 3 s on 4 vCPUs (AMD EPYC).", "phonopy, phonon density of states from given force constants (8 atoms): 2 s on 4 vCPUs (AMD EPYC).", "phonopy, phonon dispersion from given force constants (8 atoms): 2 s on 4 vCPUs (AMD EPYC).", "Together these used 9.7 vCPU-hours."]}}